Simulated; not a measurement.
{"title": "the first reaction of F₂ near the C–Si back bond of (*Si)₂CF₂, on Si(100)-(2×1), with one F on each dimer atom (after 1 F₂)", "sort": "an etchant's first reaction at a bond", "process": "chemical etching, by neutral molecules or atoms in a vacuum, with no ions, light or solvent", "equation": "the surface + F₂(g) → F (on a further Si46) + F (on its neighbour Si41 and a further Si50), with the surface's Si41–Si50 parted", "notation": "A star marks an atom that is bound to the rest of the solid, a dot a dangling bond, and (g) one molecule or atom in the gas.", "surface": "Si(100)-(2×1), with one F on each dimer atom. C took the place of the reacting Si atom. The surface had already been through (*Si)₂(*SiF)CF + F₂(g) → (*Si)₂CF₂ + *SiF₂. Each earlier step gave the lowest such product that a search found, whatever its barrier.", "molecules": ["F₂, fluorine"], "method": {"slab": "The slab was cut from the bulk crystal, with 7 atomic layers and an H-capped back. The lowest 2 layers and their H are held. For this record DFT relaxed all but the 32 held atoms of the slab's 82 (Si₅₅CH₁₆F₁₀), in a periodic cell of 10.87 by 10.87 Å at 90° (1.18 nm²) that is 25 Å high. The cell's sides and the held atoms' places were set beforehand, with our DFT code, another plane-wave PAW code.", "dft": "Plane-wave PAW DFT in VASP 6.6.1, with a cutoff of 500 eV, a 2×2 mesh of k-points shifted from Γ by 0.5 and 0.5 of a step, Gaussian smearing of 0.01 eV and a dipole correction. Each gas is one molecule in a box, at the same cutoff. The PAW datasets are VASP's C_GW_new, F_GW_new, H_GW and Si, whose projectors are applied in real space on slabs. Structures were converged on r²SCAN+rVV10's own forces, to 0.03 eV/Å unless a doubt says otherwise, by our optimiser, in which a learned potential only chooses the next point. Each energy is then a single point from a fresh start, with its total moment held at a whole number. Where a closed shell on a slab had orbitals that polarise easily, or a narrow gap, a start with opposed moments was tried too, and a triplet if that won, if the gap was narrow or, in r²SCAN+rVV10, if one atom had filled and empty levels close together. A molecule with a small gap was tried at other total moments. Other methods began from r²SCAN+rVV10's moments, and on a slab kept an open shell's total. The lowest state is given, and that search can miss a lower one. The values in HSE06-D3(BJ), rev-vdW-DF2 and RPBE are such single points on r²SCAN+rVV10's structures, and not those methods' own minima or saddles. RPBE has no dispersion term, so can put a state that dispersion binds, as it does a large adsorbed molecule, far too high. Short launches in RPBE start each run, seed its spins, and print the charges of r²SCAN+rVV10's orbitals, which they then hold still. Their energies and forces, of which VASP can warn, aren't used. HSE06's exact exchange is on VASP's coarser grid (PRECFOCK = Fast), which by an estimate puts about 1% of such cases off by 0.02 to 0.05 eV, or over 10% of a small value.", "search": "Paths were searched with the potential PET-MAD (PET-MAD-S 1.6, learned from r²SCAN without spin), with D3(BJ) added. From 5 choices of reacting atoms it relaxed 112 poses with the bonds half made, tried to climb from 16 of them to saddles, and drove the bonds from 10 other starts, and found 10 paths, repeats included. The choices were of these sorts: end on; side on. 2 of the lowest paths were then tried in DFT. The record gives one that runs downhill from the gas if there is one, and otherwise the lowest, preferring those without side reactions. A lower path, or another reaction altogether, may exist. Any barrier between the gas and the path's start wasn't searched for in DFT. Beside those counts, a second search from 40 new starts, with another learned potential, offered DFT no further path. Paths that begin after some other reaction were refused.", "zero_point_terms": "They are harmonic, from the vibrations of 7 atoms at and around the reacting bonds, with all the others held. DFT's are from central differences of 0.03 Å, which soften the turning of an X–H, so that a free H₂'s or HF's reads up to about 200i cm⁻¹. "}, "known_errors": ["Where 17 saddles from the same search were set against experiments, mostly for small molecules on silicon and metals, r²SCAN+rVV10's energy from the gas was off by 0.38 eV on average (70% of their mean size), and too low in 16. Against seven measured activation energies of eliminations from silanes, halodisilanes and germanes in the gas, r²SCAN+rVV10 with zero-point terms was off by 0.18 eV on average (8%), and missed our mark on the changes between like reactions (0.28 eV off, or about 100% of their mean size). On those molecules ωB97M-V (7%) and CCSD(T) (5%) met our marks. The highest step of one atom's removal didn't predict the measured activation energies of eight whole etches of Si and SiO₂, and missed our mark. Three of those, all by halogens or their atoms, had a stage for which no path to a stable product was found, and the other five were off by 0.8 eV on average (about 80%). These checks, and any counts of repeated searches, are from calculations in our DFT code, another code. The quickest 26 of 28 steps that were searched afresh in both codes had the same sort of outcome, though in one a search found only a part of the path. Their r²SCAN+rVV10 barriers and other energies differed by a mean 0.018 eV (under 2%), and by at most 0.05 eV but for two reaction energies (0.13 and 0.28 eV), whose searches probably found different products. The other 2 weren't compared.", "In a random 44 steps with a whole barrier, a harder search from another seed moved that by a mean 0.04 eV (3%), and lowered no highest saddle by over 0.05 eV, but in two it found only a barrier 0.3 or 0.5 eV (5 or 48%) higher. Of eight with a partial or stray path, it lowered one by 1.05 eV (75% of those barriers' mean). Of 11 with no barrier, it gave a saddle in one. ", "Energies are electronic ones, extrapolated to no smearing, with no zero-point, thermal or entropy terms and no spin–orbit coupling. They hold for this slab and coverage, and the slab's size wasn't varied for this case.", "A surface that earlier steps prepared may not be in its lowest form. ", "Only this bond was searched, so the etchant may react more easily at another. "], "doubts": ["Some of these results are doubtful; see the notes after them."], "reacting_bonds": {"mechanism_searched": "A search for the cleavage of just this bond found no path from the whole etchant and surface. So this one asked only for one F–F bond's parting beside it, and the equation tells what followed.", "how_the_search_began": "end on", "bonds_to_break": ["F83–F84"], "pairs_that_the_search_drew_together": ["Si41–F83"]}, "outcome": "No barrier was found along this path. DFT followed it downhill to the reacted state. It starts 0.16 eV below the reactants apart, with the gas's nearest atom 2.5 Å from one of the surface's. That took a rough scan of the bonds' lengths out of a shallow minimum, which rose by no more than 0.03 eV.", "values": [{"quantity": "barrier from the path's start to its end", "definition": "No saddle was found, in r²SCAN+rVV10. The other methods didn't test that.", "eV": {"r²SCAN+rVV10": 0.0}}, {"quantity": "adsorption energy", "definition": "The energy of the path's start less that of the reactants apart. It's negative where the gas binds, before it reacts. Only places near the reacting sites were searched.", "eV": {"r²SCAN+rVV10": -0.16, "HSE06-D3(BJ)": -0.04, "rev-vdW-DF2": -0.1, "RPBE": 0.12}, "agreement": "The slab's 3 methods with dispersion agree on the sign, and span 0.12 eV, or 75% of r²SCAN+rVV10's value. RPBE, without dispersion, has the opposite sign to r²SCAN+rVV10.", "zero_point_term_to_add_eV": {"r²SCAN+rVV10": 0.02}}, {"quantity": "reaction energy", "definition": "The energy of the path's end less that of the reactants apart. It's negative where the step releases energy. The product is the minimum in which this path ends, and may not be the lowest.", "eV": {"r²SCAN+rVV10": -6.28, "HSE06-D3(BJ)": -5.96, "rev-vdW-DF2": -5.94, "RPBE": -5.16}, "agreement": "The slab's 3 methods with dispersion agree on the sign, and span 0.34 eV, or 5% of r²SCAN+rVV10's value. RPBE, without dispersion, has the same sign as r²SCAN+rVV10.", "zero_point_term_to_add_eV": {"r²SCAN+rVV10": 0.06}}], "notes": ["DFT's first path had no barrier, and ended on the surface, before anything left, at -6.28 eV from the reactants apart in r²SCAN+rVV10. It then tried the proposed paths whose products the potential put lower. That gave a path whose saddles and end reach -0.15 eV, and whose end, which may be no minimum or may have reacted further, lies at -5.87 eV. It was less sound or not clearly better, so this record gives the first. The first's end lies at -6.28 eV."], "states": {"about": "All of these are r²SCAN+rVV10's, unless a key names another method. An atom's number is its place in the cell, and a bonded neighbour is any atom within about 1.3 times the sum of the covalent radii, which at a saddle can be a mere contact. Energies count from the surface before the step, with any arriving gas far away. A slab's gap and edges are those of the whole thin slab at its k-points, surface states and underside included, so they aren't the material's own. Those points omit Γ, so they can overstate even the slab's gap, and serve only to compare states. Where a molecule has no bound empty level, its LUMO is a state of its box. The dipole is the whole cell's, and is positive where its positive end is on top. Bader's charges are left out where their basins were doubtful, and on a slab with covalent bonds between like atoms, where their signs can mislead. Hirshfeld's are on another scale, and are usually several times smaller. ", "in_order": [{"state": "the surface before the step", "is": "a minimum", "bonded_neighbours_Å": {"Si41": "C49 2.00, Si37 2.35, Si34 2.36, Si50 2.41"}, "hirshfeld_charges_e": {"Si41": 0.07}, "gap_eV": {"r²SCAN+rVV10": 1.45, "HSE06-D3(BJ)": 1.92}, "band_edges_from_the_vacuum_eV": {"r²SCAN+rVV10": {"highest_filled": -6.8, "lowest_empty": -5.35}, "HSE06-D3(BJ)": {"highest_filled": -7.17, "lowest_empty": -5.25}}, "dipole_e_Å": -1.02}, {"state": "the arriving gas", "is": "a molecule of F₂", "lengths_Å": {"F83–F84": 1.4}, "bonded_neighbours_Å": {"F83": "F84 1.40", "F84": "F83 1.40"}, "hirshfeld_charges_e": {"F83": 0.0, "F84": 0.0}, "homo_lumo_gap_eV": {"r²SCAN+rVV10": 4.66, "HSE06-D3(BJ)": 7.13}}, {"state": "the path's start", "is": "a minimum", "energy_eV": -0.16, "lengths_Å": {"F83–F84": 1.4, "Si41–F83": 3.73}, "bonded_neighbours_Å": {"Si41": "C49 2.00, Si37 2.35, Si34 2.36, Si50 2.42", "F83": "F84 1.40", "F84": "F83 1.40"}, "hirshfeld_charges_e": {"Si41": 0.07, "F83": 0.01, "F84": 0.01}, "gap_eV": {"r²SCAN+rVV10": 1.26, "HSE06-D3(BJ)": 1.93}, "dipole_e_Å": -1.0}, {"state": "the path's end", "is": "a minimum", "energy_eV": -6.28, "lengths_Å": {"F83–F84": 2.64, "Si41–F83": 1.81}, "bonded_neighbours_Å": {"Si41": "F83 1.81, C49 1.95, Si34 2.33, Si37 2.33", "F83": "Si50 1.77, Si41 1.81", "F84": "Si46 1.69"}, "hirshfeld_charges_e": {"Si41": 0.23, "F83": -0.06, "F84": -0.22}, "gap_eV": {"r²SCAN+rVV10": 1.31, "HSE06-D3(BJ)": 1.73}, "dipole_e_Å": -1.03, "other_bonds_since_the_reactants": "Si46–F84 and Si50–F83 formed, and Si41–Si50 parted"}]}, "structures": {"about": "Positions in Å of the reacting groups and the atoms that hold them, with the vacuum along +z. The minima and saddles are r²SCAN+rVV10's. The slab is periodic in its plane, so two bonded atoms may be printed a cell apart.", "the path's start": "Si34 2.70 8.18 12.43; Si37 5.39 5.39 12.29; Si41 3.99 6.66 13.69; Si46 1.31 9.58 13.74; C49 2.69 5.45 14.61; Si50 5.85 7.58 14.94; F83 2.72 7.99 16.94; F84 3.25 8.75 17.99", "the path's end": "Si34 2.63 8.23 12.40; Si37 5.44 5.36 12.28; Si41 3.79 6.51 13.46; Si46 1.59 9.45 14.18; C49 2.62 5.34 14.50; Si50 6.36 7.74 15.17; F83 4.72 7.15 14.87; F84 2.66 8.74 15.28"}, "notes_on_the_results": {"doubts": ["By the path's end, Si41–Si50 parted too. The search didn't ask for that, and the energies include it."]}, "run_times": ["r²SCAN+rVV10 relaxation in VASP, with the learned potential PET-MAD choosing the steps, 2 runs (80 atoms): 794 to 811 s each on 16 vCPUs (AMD EPYC).", "r²SCAN+rVV10 single point in VASP, after a rough start in RPBE, 15 runs (80 to 84 atoms): 223 to 482 s each on 32 vCPUs (AMD EPYC, Intel Xeon).", "search for the lowest product with the learned potential PET-MAD and D3(BJ), 2 runs (82 to 84 atoms): 147 to 157 s each on 16 vCPUs (AMD EPYC, Intel Xeon).", "r²SCAN+rVV10 relaxation of a molecule in VASP, with the learned potential PET-MAD choosing the steps (2 atoms): 123 s on 8 vCPUs (AMD EPYC).", "r²SCAN+rVV10 single point of a molecule in VASP, after a rough start in RPBE (2 atoms): 95 s on 8 vCPUs (AMD EPYC).", "r²SCAN+rVV10 relaxation in VASP, with the learned potential PET-MAD choosing the steps, 8 runs (82 to 84 atoms): 246 to 714 s each on 32 vCPUs (AMD EPYC, Intel Xeon).", "relaxations with the learned potential PET-MAD and D3(BJ) (82 atoms): 201 s on 8 vCPUs (AMD EPYC).", "search for the step's paths with the learned potential PET-MAD and D3(BJ), 2 runs (84 atoms): 660 to 4,990 s each on 16 vCPUs (AMD EPYC, Intel Xeon).", "starts for a second search with the learned potential PET-MAD and D3(BJ), 2 runs (84 atoms): 323 to 443 s each on 8 vCPUs (AMD EPYC).", "searches for saddles and their ends with a learned potential, and not DFT, 2 runs (84 atoms): 74 to 155 s each on one shared H100.", "rev-vdW-DF2 single point of a molecule in VASP, after a rough start in RPBE (2 atoms): 82 s on 8 vCPUs (AMD EPYC).", "RPBE single point of a molecule in VASP, after a rough start in RPBE (2 atoms): 48 s on 8 vCPUs (AMD EPYC).", "HSE06-D3(BJ) single point of a molecule in VASP, after a rough start in RPBE (2 atoms): 30 s on 8 vCPUs (AMD EPYC).", "rev-vdW-DF2 single point in VASP, after a rough start in RPBE, 9 runs (82 to 84 atoms): 137 to 372 s each on 16 vCPUs (AMD EPYC, Intel Xeon).", "RPBE single point in VASP, after a rough start in RPBE, 9 runs (82 to 84 atoms): 140 to 345 s each on 16 vCPUs (AMD EPYC, Intel Xeon).", "HSE06-D3(BJ) single point in VASP, after a rough start in RPBE, 9 runs (82 to 84 atoms): 511 to 1,007 s each on 32 vCPUs (AMD EPYC, Intel Xeon).", "r²SCAN+rVV10 force constants by finite differences in VASP, 9 runs (82 to 84 atoms): 2,768 to 7,054 s each on 32 vCPUs (AMD EPYC, Intel Xeon).", "r²SCAN+rVV10 force constants by finite differences in VASP (2 atoms): 323 s on 8 vCPUs (AMD EPYC).", "r²SCAN+rVV10 search for saddles and their ends in VASP, with the learned potential PET-MAD choosing the steps, 2 runs (84 atoms): 7,476 to 8,122 s each on 32 vCPUs (AMD EPYC, Intel Xeon).", "search for open lines to the bond with the learned potential PET-MAD and D3(BJ) (84 atoms): 422 s on 16 vCPUs (Intel Xeon).", "r²SCAN+rVV10 search for a direct attack in VASP, with the learned potential PET-MAD choosing the steps (84 atoms): 4,151 s on 32 vCPUs (Intel Xeon).", "search for an intact product with the learned potential PET-MAD and D3(BJ) (84 atoms): 243 s on 16 vCPUs (Intel Xeon)."]}